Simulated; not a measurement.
{"formula": "La3InS6", "space_group": "Cmc2_1", "property": "dielectric response", "method": {"name": "r²SCAN perturbation theory for the field, and r²SCAN+rVV10 finite displacements for the vibrations, at 0 K", "program": "dft", "known_error": "In our tests against measurements, in r²SCAN, electronic permittivities of main-group and closed-shell compounds were typically 4% too high (65 crystals), and static ones under 20 were 4% off (85, mostly measured at room temperature)."}, "notes": ["The indices and the reflectance, at normal incidence, hold well below the gap and above the vibrations, and the polarisability is by Clausius and Mossotti's relation. A single permittivity is a mean over directions, and the single index and the reflectance follow from the mean electronic permittivity. The principal indices are listed lowest first, and the birefringence is their spread.", "Tensors have x along a and y in the plane of a and b, and a Born tensor is that of the atom at its site's listed position, with a row for each direction of the field. An element's sites are numbered in the structure's order.", "The listed frequencies are harmonic, at Γ and transverse, with each degenerate set given once. Stability away from Γ wasn't calculated.", "The static permittivity is for a cell that keeps its shape, so it leaves out any part from a piezoelectric strain.", "The remaining notes are on the crystal's structure and ground state.", "The gap in r²SCAN+rVV10 is typically 20 to 30% too narrow, by our tests."], "values": {"static_permittivity": 13.2, "electronic_permittivity": 5.83, "ionic_permittivity": 7.37, "refractive_index": 2.41, "principal_refractive_indices": [2.381, 2.399, 2.46], "birefringence": 0.079, "reflectance_below_the_gap": 0.171, "electronic_polarisability_Å3_per_formula_unit": 39.3, "static_permittivity_tensor": [[13.4, 0, 0], [0, 12.9, 0], [0, 0, 13.3]], "electronic_permittivity_tensor": [[5.76, 0, 0], [0, 5.67, 0], [0, 0, 6.05]], "born_charges_e": [{"site": "La1", "mean": 3.92, "tensor": [[3.85, 0, 0], [0, 3.99, -0.35], [0, -0.1, 3.92]]}, {"site": "La2", "mean": 4.09, "tensor": [[4.29, 0.42, 0.3], [0.2, 3.95, -0.05], [0.05, -0.1, 4.03]]}, {"site": "In", "mean": 2.76, "tensor": [[2.44, 0, 0], [0, 2.55, -0.18], [0, -0.02, 3.29]]}, {"site": "S1", "mean": -2.41, "tensor": [[-2.11, 0, 0], [0, -2.26, -0.01], [0, 0.11, -2.87]]}, {"site": "S2", "mean": -2.41, "tensor": [[-2.45, 0, 0], [0, -2.55, 0.34], [0, 0.43, -2.24]]}, {"site": "S3", "mean": -2.64, "tensor": [[-2.85, -0.07, -0.39], [-0.01, -2.2, -0.13], [-0.24, -0.12, -2.87]]}, {"site": "S4", "mean": -2.38, "tensor": [[-2.31, 0.36, 0.14], [0.42, -2.61, -0.32], [0.34, -0.31, -2.21]]}], "infrared_active_frequencies_cm-1": [67, 70, 72, 73, 76, 86, 87, 90, 93, 102, 102, 121, 132, 147, 148, 161, 165, 166, 181, 181, 188, 192, 196, 201, 202, 203, 207, 207, 212, 223, 227, 231, 234, 259, 261, 285, 286, 297, 302, 306, 313, 313, 327, 336], "permittivity_that_each_adds": [0.02, 0.0, 0.0, 0.0, 0.04, 0.03, 0.06, 0.01, 0.26, 0.2, 0.06, 0.07, 0.0, 0.0, 0.02, 0.18, 0.03, 0.03, 0.02, 0.82, 1.16, 0.01, 0.7, 0.3, 0.91, 0.6, 0.01, 0.31, 0.11, 0.23, 0.42, 0.24, 0.0, 0.01, 0.01, 0.02, 0.12, 0.02, 0.01, 0.17, 0.09, 0.01, 0.07, 0.0], "other_optical_frequencies_cm-1": [56, 76, 81, 100, 112, 162, 178, 198, 210, 212, 221, 291, 306], "highest_polar_longitudinal_frequency_cm-1": 349}, "structure": {"cell": {"a": 11.186, "b": 13.965, "c": 6.84}, "sites": [["La", "4a", 0, 0.101, 0], ["La", "8b", 0.1869, 0.3995, 0.0746], ["In", "4a", 0, 0.303, 0.6111], ["S", "4a", 0, 0.2808, 0.2578], ["S", "4a", 0, 0.4656, 0.7657], ["S", "8b", 0.161, 0.0244, 0.287], ["S", "8b", 0.1686, 0.234, 0.7979]], "relaxed_in": "r²SCAN+rVV10", "starting_structure": "a calculated one from the Open Quantum Materials Database"}, "ground_state": {"method": "r²SCAN+rVV10", "program": "dft", "energy_above_hull_meV_per_atom": 23, "magnetic_order": "none"}, "notes_on_the_results": {"notes": ["Of the 7.37 that the ions add to the mean permittivity, 1.16 comes from the vibration at 188 cm⁻¹ (kinetic energy 79% S and 20% La), 0.91 from that at 202 cm⁻¹ (82% S and 11% La) and 0.82 from that at 181 cm⁻¹ (89% S). The lowest vibration that adds 0.1 or more is at 93 cm⁻¹ (61% La, 23% In and 16% S), and adds 0.26. The polar vibrations' mean frequency, weighted by what each adds and taken over inverse squares, is 177 cm⁻¹. That leaves out those under 87 cm⁻¹, which together add only 0.09.", "The lowest optical vibration's kinetic energy is 55% In, 28% La and 17% S, and the highest one's 87% S and 12% In.", "The remaining notes are on the crystal's structure and ground state.", "The crystal lies 23 meV per atom above another structure of this formula, a measured one (COD 2107394) in space group P2_12_12."]}, "run_times": {"this_property": ["r²SCAN+rVV10 finite-difference Γ-point phonons with their ground state (20 atoms, 32 k-points): 12 min on 16 vCPUs (Intel Xeon).", "r²SCAN DFPT permittivity and Born charges with their ground state (20 atoms, 32 k-points, further k-points of its own for the field's response): 40 s on 16 vCPUs (Intel Xeon).", "Together these used 3.5 vCPU-hours."]}}